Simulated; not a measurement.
{"step": "N2H4* → 2 NH2*", "covered_by": "hfac*, 3 in the cell, or 1.9 a nm²", "abbreviations": {"hfac": "hexafluoroacetylacetonate, C5HO2F6"}, "face": "Ir(111)", "about": "Part of a network of reactions for the thermal atomic layer deposition of Ir on itself. The slab was cut from the crystal at rev-vdW-DF2's lattice (a = 3.859 Å), and is 11.1 Å thick, with its lowest 67% of atoms held. In rev-vdW-DF2's tests of this slab with Cl, CO and an adatom, a finer k-mesh than the energies' moved an energy of adsorption by up to 0.02 eV (1.0%), a wider cell (where the site was the same) by 0.05 eV (2.3%), and more held layers by 0.06 eV (2.9%), where the percentages are of those energies' mean size.", "method": "Plane-wave PAW DFT in our DFT code. rev-vdW-DF2 made the structures and vibrations, from starts that learned potentials proposed, and r²SCAN+rVV10, optB88-vdW and RPBE are single points on those structures. optB88-vdW is close kin to rev-vdW-DF2, so their agreement shows little. RPBE has no dispersion, so it binds large fragments too weakly, to the slab and to each other. A star marks what is adsorbed. Energies are electronic, with no zero-point energy unless they say so. PET-MAD ran with D3 dispersion. The slab is Ir150, with its lowest 100 atoms held, in a cell of 1.61 nm² by 30 Å, with a dipole correction. Its k-mesh is 2×2 shifted for structures and 3×3 shifted for energies, which are extrapolated from a Gaussian smearing of 0.2 eV. Each energy had a search for lower electronic states. rev-vdW-DF2's also tested for a magnet, and the other methods have spin only where it found one. In a bond or a structure the slab's atoms are marked (s) and the layer's (l), and z is from the slab's highest atom under the layer alone. Atoms count as bonded within 1.22 times the sum of their covalent radii plus 0.1 Å, and hollows of different stacking aren't told apart. Wavenumbers are with the slab held still, so by the reduced mass the stretch of a bond to one of its atoms is too low, by up to about half where that atom is much the lighter. The layer is held still too, so the stretch of a heavy atom's bond to one of its light atoms can be several times too low. The layer's copies are spectators, and whatever the equation names is added to them. Every structure has that same count, which stay whole on the slab but are arranged anew, and its energy is taken against the layer alone, as its own search arranged it, which needn't be the lowest way. What is added can squeeze the spectators into the rest of a small cell, which can cost more than on a wide face at this coverage. Only a metal atom that is added, bare or in a complex, may bond to spectators, and not if one of its ligands is their like. Any other bond to one counts as another species, and so as another step. Whether such a layer would form, or last at a process's temperature, isn't tested here. Each reactant and product is at its lowest found, in a cell of its own with the whole layer.", "the_layer_alone_in_rev-vdW-DF2": {"copies_by_their_bonds": {"C to 1 Ir (×2); O to 1 Ir (×2)": 3}}, "search": "The learned potential PET-MAD began 18 scans and 40 guesses with the bonds half made, tried tops in 80 further arrangements of the spectators, and refined the lowest. DFT tried 3 of its lowest paths, and a lower one may exist. Moves between sites, of the spectators too, are taken to be faster than the step.", "known_errors": ["Against 15 barriers of small molecules on Ru, Rh, Ir and NiAl, derived from measurements (three are those of functionals that match molecular beams, one of them RPBE), the mean absolute error was 0.41 eV (46% of the mean size) in rev-vdW-DF2, 0.50 (55%) in r²SCAN+rVV10, 0.35 (39%) in optB88-vdW and 0.16 (18%) in RPBE. On average rev-vdW-DF2 put the 7 from the gas 0.56 eV (77%) too low, the 5 splittings on the surface 0.29 eV (31%) too low and the 3 recombinations 0.28 eV (22%) too high. In rev-vdW-DF2, 29 differences between them of over 0.2 eV (0.87 on average) were 58% off, and 86% had the right sign. So rev-vdW-DF2 missed our pass mark (0.2 eV and 25%, with differences under 50% off and 85% right in sign). RPBE met it. Trends between faces are barely tested. No measured case had a halogen, a precursor or a large ligand, or was on Mo or a silicide.", "That check is of clean faces. Among spectators only two values were checked, water's binding among O on Ru and CO's barrier to burning among O on Rh (with 0.44 of a layer, against the measured 0.5), and the mean absolute error was 0.18 eV (20% of the mean size) in rev-vdW-DF2, 0.33 (37%) in r²SCAN+rVV10, 0.18 (21%) in optB88-vdW and 0.27 (30%) in RPBE. These are too few for a pass.", "A lower arrangement may exist. A fragment that is no step's reactant has seldom had such a start.", "Of 161 random states and tops on covered faces, a search twice as long from another seed found one lower by over 0.1 eV for 29 (18%), by 1.12 eV at most, and only a higher one for 25. It found one for 1 of the 2 that had none.", "In 14 random cases with no spin in the narrower cells, VASP's r²SCAN+rVV10 gave the saddles' heights over their two ends within 0.008 eV of this program's on average (1.0% of their mean size), and 0.04 eV at worst."], "outcome": "The top is a saddle that was converged on DFT's forces, with a negative curvature along its mode. DFT relaxations from its two sides gave the structures before and after it. Those could stop at 0.05 eV/Å, so either may be a shelf and no true minimum.", "top_above_the_reactants_eV": {"covered": {"rev-vdW-DF2": 0.53, "r²SCAN+rVV10": 0.7, "optB88-vdW": 0.48, "RPBE": 0.41, "range": "0.29 eV, 55% of their mean size (0.22 eV without RPBE)"}, "clean": {"rev-vdW-DF2": 0.23, "r²SCAN+rVV10": 0.32, "optB88-vdW": 0.18, "RPBE": 0.2}}, "top_above_the_free_molecule_eV": {"covered": {"rev-vdW-DF2": -1.82, "r²SCAN+rVV10": -2.09, "optB88-vdW": -1.86, "RPBE": -0.41, "range": "1.68 eV, 109% of their mean size (0.27 eV without RPBE)", "signs": "agree"}, "clean": {"rev-vdW-DF2": -1.5, "r²SCAN+rVV10": -1.67, "optB88-vdW": -1.46, "RPBE": -0.54}}, "top_above_the_products_eV": {"covered": {"rev-vdW-DF2": 1.28, "r²SCAN+rVV10": 1.6, "optB88-vdW": 1.13, "RPBE": 0.78, "range": "0.82 eV, 68% of their mean size (0.47 eV without RPBE)"}, "clean": {"rev-vdW-DF2": 1.4, "r²SCAN+rVV10": 1.59, "optB88-vdW": 1.36, "RPBE": 1.32}}, "reaction_energy_eV": {"covered": {"rev-vdW-DF2": -0.75, "r²SCAN+rVV10": -0.9, "optB88-vdW": -0.65, "RPBE": -0.37, "range": "0.53 eV, 79% of their mean size (0.25 eV without RPBE)", "signs": "agree"}, "clean": {"rev-vdW-DF2": -1.17, "r²SCAN+rVV10": -1.27, "optB88-vdW": -1.18, "RPBE": -1.12}}, "rise_of_the_top_from_the_clean_face_eV": {"rev-vdW-DF2": -0.33, "r²SCAN+rVV10": -0.42, "optB88-vdW": -0.4, "RPBE": 0.13, "range": "0.55 eV, 172% of their mean size (0.09 eV without RPBE)", "signs": "differ, but only by RPBE's"}, "rates": {"about": "By transition-state theory, at kT/h over the highest in free energy of the top and the two sides, with no tunnelling, diffusion or count of equivalent paths. Where two fragments meet, a constant is per site, and is to be multiplied by both coverages. The adsorbate's atoms vibrate harmonically on a rigid slab, with imaginary modes and those under 50 cm⁻¹ raised to that, which understates the entropy of what is loosely bound. They leave out the layer's own vibrations and the entropy of its arrangements.", "°C": [200, 300, 400], "forward": {"rev-vdW-DF2_zero_point_change_to_the_top_eV": -0.15, "rev-vdW-DF2_prefactor_over_the_top_at_300_°C_per_s": "1.3e+13", "log10_rate_constant_per_s": {"rev-vdW-DF2": [8.9, 9.8, 10.3], "r²SCAN+rVV10": [7.2, 8.3, 9.1], "optB88-vdW": [9.5, 10.2, 10.7], "RPBE": [10.2, 10.8, 11.2], "range": [3.0, 2.5, 2.1], "range_without_RPBE": [2.3, 1.9, 1.6]}}, "backward": {"rev-vdW-DF2_zero_point_change_to_the_top_eV": -0.08, "rev-vdW-DF2_prefactor_over_the_top_at_300_°C_per_s": "1.8e+13", "log10_rate_constant_per_s": {"rev-vdW-DF2": [0.4, 2.7, 4.3], "r²SCAN+rVV10": [-3.1, -0.1, 1.9], "optB88-vdW": [1.9, 4.0, 5.4], "RPBE": [5.7, 7.1, 8.1], "range": [8.8, 7.2, 6.2], "range_without_RPBE": [5.0, 4.1, 3.5]}}, "from_the_gas": {"about": "Of an ideal gas that is trapped at every collision, and then either leaves or takes this step, on 15 sites a nm². It assumes a free way to where the path begins, which may be a ready hole in the layer, so the real chance may be orders of magnitude lower.", "collisions_per_site_and_s_at_10_Pa": [14000.0, 13000.0, 12000.0], "log10_chance_per_collision_if_the_way_in_is_free": {"rev-vdW-DF2": [0.0, 0.0, 0.0], "r²SCAN+rVV10": [0.0, 0.0, 0.0], "optB88-vdW": [0.0, 0.0, 0.0], "RPBE": [-0.6, -1.2, -1.6], "range": [0.6, 1.2, 1.6], "range_without_RPBE": [0.0, 0.0, 0.0]}}}, "in_rev-vdW-DF2": {"apart": {"N2H4*": "N to 1 Ir (×2)", "NH2*": "N to 2 Ir"}, "along_the_path": {"before": {"eV_against_the_top_on_the_structures_mesh": -0.45, "parting_N1–N4_Å": 1.48, "bonded": "N to 1 Ir (×2)"}, "top": {"eV_against_the_top_on_the_structures_mesh": 0.0, "parting_N1–N4_Å": 2.14, "bonded": "N to 1 Ir (×2)"}, "after": {"eV_against_the_top_on_the_structures_mesh": -0.12, "parting_N1–N4_Å": 3.04, "bonded": "N to 1 Ir (×2)"}}, "at_the_top": {"bonds_to_the_slab_Å": {"N1–Ir(s)": [1.96], "N4–Ir(s)": [1.97]}, "own_bonds_Å": {"N1–H2": 1.03, "N1–H3": 1.02, "N4–H5": 1.03, "N4–H6": 1.02}, "bader_charge_e": 0.02, "bader_charges_e": {"N1": -0.83, "H2": 0.44, "H3": 0.41, "N4": -0.83, "H5": 0.42, "H6": 0.41}, "work_function_eV": {"the_layer_alone": 6.14, "with_it": 5.72}, "wavenumbers_cm-1": "160i 226 256 285 525 528 568 600 677 766 829 863 1433 1465 3278 3307 3443 3471", "to_the_nearest_spectators_Å": ["H2–O(l) 1.91", "H3–O(l) 2.15", "N4–H(l) 2.57"], "structure_Å": "N1 0.00 0.00 1.92; H2 0.78 0.51 2.35; H3 -0.76 -0.24 2.55; N4 1.02 -1.88 1.94; H5 1.88 -1.58 2.42; H6 0.36 -2.38 2.54; Ir(s) -0.29 0.16 -0.01; Ir(s) 1.08 -2.24 0.00; O(l) 2.63 0.55 1.84; O(l) -1.83 -2.02 2.01; H(l) 2.31 -4.01 2.63"}}, "notes": ["Some of the clean face's values are from a cell of another width."], "doubts": ["The barrier to getting through the layer from the gas has no estimate here, and may be what limits this step.", "Some of these results are doubtful; see the notes after them."], "notes_on_the_results": {"doubts": ["In rev-vdW-DF2 the minimum just after the top is shallow, and lies about 1.16 eV above the products' own states. The way on from there wasn't followed, so the barrier may be too low."]}, "run_times": ["a search for a fragment's layers with the learned potential PET-MAD (234 atoms): 5,997 s on 16 vCPUs (AMD EPYC).", "anneals by molecular dynamics, and relaxations with a learned potential, and not DFT (192 atoms): 169 s on one shared H100.", "relaxations with a learned potential, and not DFT (192 atoms): 3 s on one shared H100.", "rev-vdW-DF2 relaxation of a slab in our DFT code, 4 runs (192 atoms): 476 to 725 s each on 16 vCPUs (AMD EPYC).", "a run of our DFT code that needed more memory, 3 runs (192 to 198 atoms): 425 to 536 s each on 16 vCPUs (AMD EPYC, Intel Xeon).", "a run of our DFT code that needed more memory (192 atoms): 1,212 s on 32 vCPUs (AMD EPYC).", "rev-vdW-DF2 single point on a slab in our DFT code, with a search for lower electronic states (192 atoms): 1,584 s on 60 vCPUs (Intel Xeon).", "a search for a fragment's poses with the learned potential PET-MAD (156 atoms): 227 s on 16 vCPUs (AMD EPYC).", "a search for a step's saddles with the learned potential PET-MAD, 2 runs (156 to 198 atoms): 2,148 to 2,919 s each on 16 vCPUs (AMD EPYC, Intel Xeon).", "a search for a fragment's poses among spectators with the learned potential PET-MAD (198 atoms): 1,125 s on 16 vCPUs (AMD EPYC).", "rev-vdW-DF2 search for a saddle and its ends in our DFT code, with the learned potential PET-MAD choosing the steps (198 atoms): 3,018 s on 16 vCPUs (AMD EPYC).", "rev-vdW-DF2 single point on a slab in our DFT code, with a search for lower electronic states, 2 runs (192 to 198 atoms): 785 to 1,171 s each on 32 vCPUs (AMD EPYC).", "r²SCAN+rVV10 single point on a slab in our DFT code, with a search for lower electronic states, 2 runs (192 to 198 atoms): 868 to 1,039 s each on 16 vCPUs (AMD EPYC).", "optB88-vdW single point on a slab in our DFT code, with a search for lower electronic states, 2 runs (192 to 198 atoms): 246 to 357 s each on 16 vCPUs (AMD EPYC).", "RPBE single point on a slab in our DFT code, with a search for lower electronic states, 2 runs (192 to 198 atoms): 304 to 539 s each on 16 vCPUs (AMD EPYC, Intel Xeon).", "rev-vdW-DF2 single point on a slab in our DFT code, with a search for lower electronic states (192 atoms): 203 s on 16 vCPUs (AMD EPYC).", "rev-vdW-DF2 force constants of an adsorbate by finite differences in our DFT code (198 atoms): 2,341 s on 16 vCPUs (AMD EPYC)."]}